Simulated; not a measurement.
{"property": "XPS core-level shifts at a defect", "host": "bixbyite In₂O₃", "formula": "In2O3", "space_group": "Ia-3", "defect": "Te on a site of O", "symbol": "Te_O(0)", "charge": 0, "series": ["Core-level shifts of the host's atoms around a guest on a site of O in bixbyite In₂O₃"], "method": "Every value is calculated by DFT, and not measured, in the plane-wave PAW program VASP 6.6.1. The cell has 160 sites, on a lattice from r²SCAN in our DFT code, with one mean-value k-point, a cutoff of 410 eV and the PAW files In_d, O and Te_GW. The start is the lowest state of this charge in an earlier search of many sites, shapes and spins, in r²SCAN and HSE06. Its relaxation is in the meta-GGA r²SCAN, as a closed shell. That state's bonds, charges and core levels are used to choose at most three atoms, within 5.5 Å of the defect. On that structure, r²SCAN, the screened hybrid HSE06 and the GGA PBEsol give each one's binding energy as the difference of two total energies (ΔSCF), without and with a whole core hole. Its electron leaves the cell, the valence electrons relax, and the atoms and the other core electrons are held. The hole has no spin, and there is no spin–orbit coupling. Such an energy holds a constant of the PAW file, so only its shift is given, from a reference in the same supercell. Our own code aligns each cell with the perfect one by its far atoms' core levels, and takes out the potential of a charged defect's images, as Kumagai and Oba's point charges (Phys. Rev. B 89, 195205) in the crystal's calculated static permittivity. Bader charges are from critic2, with the smooth valence density summed in the whole density's basins, so they can differ from all-electron ones. The warm-ups start from neutral atoms' density, which in a charged cell draws a harmless warning from VASP's mixer (BRMIX).", "definitions": "A positive shift is to a higher binding energy. It's that between two peaks of one sample, with one Fermi level, in the limit of few defects. A defect that moves the Fermi level also moves all the peaks together, which isn't counted. A charged defect's own potential is counted, with no screening by free carriers or by a nearby defect of the other sign. The initial-state part is from the Kohn–Sham core level in the ground state, and the screening part is the rest, which is negative where the electrons screen the hole better than at the reference. The final state is the one that an SCF with a closed shell reached, and there are no satellites, widths or intensities. Few atoms lie beside a dilute defect, so a shift doesn't show that its peak could be seen. A small v is a vacancy.", "lab_check": "This method missed its lab check, whose mark was a mean miss of 25%. On 36 shifts of a host's atom with one or two known bonds changed, r²SCAN's mean miss was 0.63 eV, or 56% of the measured shifts' mean size (59% in HSE06 and 52% in PBEsol). Of the 34 that were measured at 0.3 eV or more, it gave 33 the right sign and 1 almost no shift, but it gave the smaller shift of Si–H in silicon the wrong sign. All are lines of O, C, Si, Ge or As, so no metal's line was checked, and none was measured at a lone defect in a bulk crystal. They are of the same bond at a surface, at an interface or in a film, where its strain, screening and charge differ. Our shift was too large in 13 of the 14 where our defect was charged (mostly O–H), and too small in 15 of the 22 where it was neutral. On 6 shifts between two forms of a guest, mostly in heavily doped or implanted samples, r²SCAN's mean miss was 2.55 eV (89%), with every sign right. Most of that miss is from two shifts in SiO₂ between forms of opposite charge, which it made about 2.5 times too large.", "known_error": "In our tests in r²SCAN, a cell about twice as large moved 35 shifts at 16 charged defects by a mean 0.02 eV (1.5% of their mean size) and at most 0.08, and 12 shifts at 6 neutral ones by a mean 0.04 eV (6%) and at most 0.15, at a deep defect in silicon. A cutoff of 600 eV with harder PAW files for the light elements moved 20 shifts by a mean 0.01 eV (0.7%). Like atoms' core levels in the perfect cells differ by up to 0.04 eV, and mostly by under 0.01, so a shift of under 0.1 eV means little. Searching 47 defects again, with three times the random moves, found a state that was over 0.1 eV lower at 5 of their 154 stable charges (3%), all in oxides.", "notes": ["Te's own line isn't given, as this defect is the reference for Te's other forms in this crystal."], "lines": [{"line": "In 3d", "atom": "In2", "which": "the In whose bonds the defect changes most, or one of several such, which is on or near a site of its own, 2.5 Å from the nearest part of the defect", "neighbours_in_r²SCAN": "5 O at 2.05 to 2.57 Å and 1 Te at 2.52 Å", "Bader_charge_in_r²SCAN_e": 1.69, "against": "the line of In on the same kind of site in the perfect crystal", "note": "With the hole the far atoms feel only part of the charge that they do of a hole in the perfect crystal (74% in PBEsol). So some charge may have fallen towards that hole, or another final state may lie close by, and this shift is less sure.", "shift_eV": {"r²SCAN": 0.16, "HSE06": 0.14, "PBEsol": 0.19}, "shift_from_the_mean_line_of_all_its_sites_eV": {"r²SCAN": 0.17, "HSE06": 0.15, "PBEsol": 0.2}, "agreement_between_methods": "The three methods agree on the sign. They span 0.05 eV, or 31% of their mean size.", "parts_in_r²SCAN_eV": {"initial_state": 0.51, "screening": -0.35}, "alignment_and_images_included_in_r²SCAN_eV": 0.17, "reference_sites_in_r²SCAN": [{"share": 0.25, "neighbours": "6 O at 2.18 Å", "Bader_charge_e": 1.94, "shift_from_the_mean_eV": -0.04}, {"is_this_atom's": true, "share": 0.75, "neighbours": "6 O at 2.13 to 2.23 Å", "Bader_charge_e": 1.93, "shift_from_the_mean_eV": 0.01}]}, {"line": "O 1s", "atom": "O5", "which": "the O whose bonds the defect changes most, or one of several such, which is on or near a site of its own, 2.7 Å from the nearest part of the defect", "neighbours_in_r²SCAN": "4 In at 2.10 to 2.57 Å and 1 Te at 2.68 Å", "Bader_charge_in_r²SCAN_e": -1.28, "against": "the line of O in the perfect crystal", "shift_eV": {"r²SCAN": -0.62, "HSE06": -0.64, "PBEsol": -0.5}, "agreement_between_methods": "The three methods agree on the sign. They span 0.14 eV, or 24% of their mean size.", "parts_in_r²SCAN_eV": {"initial_state": -0.4, "screening": -0.22}, "alignment_and_images_included_in_r²SCAN_eV": 0.17, "reference_sites_in_r²SCAN": [{"neighbours": "4 In at 2.13 to 2.23 Å", "Bader_charge_e": -1.29}]}, {"line": "O 1s", "atom": "O18", "which": "of the O at and around the defect, the one with the largest positive initial-state shift, which is on or near a site of its own, 4.4 Å from the nearest part of the defect", "neighbours_in_r²SCAN": "4 In at 2.07 to 2.25 Å", "Bader_charge_in_r²SCAN_e": -1.27, "against": "the line of O in the perfect crystal", "shift_eV": {"r²SCAN": 0.4, "HSE06": 0.41, "PBEsol": 0.39}, "agreement_between_methods": "The three methods agree on the sign. They span 0.02 eV, or 5% of their mean size.", "parts_in_r²SCAN_eV": {"initial_state": 0.35, "screening": 0.05}, "alignment_and_images_included_in_r²SCAN_eV": 0.17, "reference_sites_in_r²SCAN": [{"neighbours": "4 In at 2.13 to 2.23 Å", "Bader_charge_e": -1.29}]}], "structure_in_r²SCAN": {"shape": "One Te lies 0.48 Å from a 4-fold site of O, with 4 In at 2.52 to 2.73 Å and 6 O at 2.68 to 3.24 Å.", "largest_force_eV_per_Å": 0.03, "triplet_above_the_closed_shell_at_this_structure_and_k_point_eV": 1.41, "nearest_and_most_shifted_atoms": {"columns": "atom, x, y and z (Å from the defect's middle), Bader charge (e), and initial-state shift (eV; In 3d and O 1s) from its own site in the perfect crystal, or for one of the defect's own atoms from its reference", "rows": ["Te1 0.000 0.000 0.000 -0.46 –", "In2 -2.228 -0.817 0.843 +1.69 +0.51", "In3 1.477 -0.734 -2.046 +1.77 +0.45", "In4 1.502 2.110 0.505 +1.76 +0.40", "O5 -0.141 -1.805 1.980 -1.28 -0.40", "In6 -1.308 1.535 -1.847 +1.72 +0.41", "O7 2.798 0.667 -0.879 -1.29 -0.06", "O8 2.336 0.783 1.958 -1.28 -0.08", "O9 -3.094 0.703 -0.476 -1.29 -0.10", "O10 -0.131 3.095 -0.855 -1.29 -0.12", "O11 2.326 -2.185 -0.533 -1.29 -0.19", "O12 0.319 0.709 -3.201 -1.28 +0.05", "O13 -2.552 -2.125 -0.883 -1.28 +0.08", "O14 -0.147 -2.073 -2.835 -1.29 -0.04", "In15 1.243 -0.707 3.246 +1.93 +0.10", "O16 -2.562 0.646 2.399 -1.28 +0.08", "O17 -3.047 -2.270 2.032 -1.27 +0.33", "O18 2.674 3.512 -0.462 -1.27 +0.35", "O19 2.662 -1.781 -3.362 -1.28 +0.31"]}, "primitive_cell_Å": ["5.0785 5.0785 5.0785", "5.0785 -5.0785 -5.0785", "-5.0785 5.0785 -5.0785"], "supercell_matrix": [[-1, 1, 0], [-1, -1, -2], [-1, -2, -1]], "nearest_image_Å": 14.4}, "run_times": ["r²SCAN relaxation in VASP, with core levels and a triplet's single point (160 atoms): 2,932 s on 16 vCPUs (AMD EPYC).", "r²SCAN relaxation of the perfect cell in VASP, with core levels and Bader charges (160 atoms): 545 s on 16 vCPUs (AMD EPYC).", "r²SCAN single point in VASP, and its Bader charges in critic2, 2 runs (160 atoms): 579 to 965 s each on 16 vCPUs (AMD EPYC).", "r²SCAN single points without a core hole and with each, in VASP, from a semilocal warm-up, 3 runs (160 atoms): 1,473 to 2,664 s each on 16 vCPUs (AMD EPYC).", "HSE06 single point without a core hole, in VASP, from a semilocal warm-up, 2 runs (160 atoms): 1,614 to 2,469 s each on 16 vCPUs (AMD EPYC, Intel Xeon).", "HSE06 single point with a core hole, in VASP, from a semilocal warm-up, 6 runs (160 atoms): 1,408 to 2,764 s each on 16 vCPUs (AMD EPYC, Intel Xeon).", "PBEsol single points without a core hole and with each, in VASP, from a semilocal warm-up, 3 runs (160 atoms): 446 to 1,312 s each on 16 vCPUs (AMD EPYC).", "PBEsol single point without a core hole, in VASP, from a semilocal warm-up (160 atoms): 215 s on 16 vCPUs (AMD EPYC)."]}